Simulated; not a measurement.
{"formula": "BaSrCa14", "space_group": "Amm2", "property": "plasma frequency and Fermi velocity", "method": {"name": "r²SCAN", "program": "The DFT code and BoltzTraP2 26.3.1", "known_error": "In our tests on 28 metals, its plasma frequencies missed the measured ones by 13% in the median and were mostly too high, most of all in the magnets Fe and FeSn, at 1.7 and 2.6 times the measured."}, "notes": ["BoltzTraP2 interpolated the bands from 959 irreducible k-points. The sums over the Fermi surface are at 300 K, without spin–orbit coupling. The plasma frequency is Drude's, unscreened. All electrons are taken to have one mean free path λ, which isn't calculated. Correlations that make electrons heavier are left out.", "These are the figures of the magnetic order that is given, and can change much with that order."], "caution": "The crystal's structure or ground state is in some doubt; see the notes after the results.", "structure": {"cell": {"a": 13.035, "b": 8.002, "c": 13.886}, "sites": [["Ba", "2a", 0, 0, 0], ["Sr", "2a", 0, 0, 0.4997], ["Ca", "2b", 0.5, 0, 0.3318], ["Ca", "2b", 0.5, 0, 0.8311], ["Ca", "4c", 0.2505, 0, 0.6677], ["Ca", "4c", 0.2533, 0, 0.1683], ["Ca", "4d", 0, 0.2503, 0.751], ["Ca", "4e", 0.5, 0.2489, 0.5839], ["Ca", "8f", 0.2577, 0.2488, 0.4151]], "relaxed_in": "r²SCAN", "starting_structure": "a calculated one from the Alexandria database"}, "values": {"plasma_frequency_eV": 1.91, "rms_fermi_velocity_1e5_m_per_s": 2.63, "resistivity_times_mean_free_path_1e-16_ohm_m2": 39.4, "lowest_plasma_frequency_eV": 1.86, "highest_plasma_frequency_eV": 1.95, "resistivity_times_mean_free_path_along_best_axis_1e-16_ohm_m2": 38.2, "resistivity_times_mean_free_path_along_worst_axis_1e-16_ohm_m2": 40.3}, "ground_state": {"method": "r²SCAN", "program": "dft", "energy_above_hull_meV_per_atom": 12, "magnetic_order": "ferromagnetic"}, "notes_on_the_results": {"notes": ["The plasma frequency is 1.95 eV along c, 1.93 along b and 1.86 along a, with a root mean square of 1.91.", "The resistivity times λ is 38.2 × 10⁻¹⁶ Ω m² along a, 39.8 along c and 40.3 along b, with a harmonic mean of 39.4.", "The mean plasma frequency is 1.48 eV for the majority spin and 1.22 eV for the minority spin, which add in squares. In these sums the two spins have 0.46 and 0.46 states per eV and atom, with root-mean-square velocities of 2.88 and 2.36 × 10⁵ m/s. With one relaxation time, the current's spin polarisation is 19%, in favour of the majority spin.", "The remaining notes are on the crystal's structure and ground state.", "DFT often gives a metal weak moments that the real one lacks, so this one's may not be real."]}, "run_times": {"this_property": ["r²SCAN single point with band energies, 10 runs (16 atoms, 320 k-points, spin-polarised): from 3.1 min (bands at 26 k-points) to 6.6 min (bands at 479 k-points) on 16 vCPUs (AMD EPYC), summing to 54 min.", "BoltzTraP2, band interpolation and Boltzmann transport, 5 runs (16 atoms, 27 bands): from 3 s (26 irreducible k-points) to 11 s (959 irreducible k-points) on 4 vCPUs (AMD EPYC), summing to 25 s.", "Together these used 15 vCPU-hours."]}}